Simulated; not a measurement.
{"material": "amorphous Si₅₃Mg₄₇ oxynitride with 41% N", "nominal_atomic_percent": {"Mg": 20.71, "N": 22.94, "O": 33.01, "Si": 23.35}, "how_its_cells_were_made": "The learned potential PET-MAD-S 1.6 cooled 6 melts of about 101 atoms (starting temperature 3500 to 4100 K) at 77 to 90 K/ps, with its pressure corrected to DFT's, to 45% of their starting temperature, and then to 300 K in a few ps. VASP, in r²SCAN+rVV10 without spin, then relaxed each glass's atoms and volume at 0 K. Springs kept the hot anions from pairing. So fast a quench leaves more disorder than a real glass has, and the composition may really crystallise or unmix.", "cell": "Number 1 of 6. One cell's values scatter about the glass's.", "atoms_in_the_cell": {"Mg": 20, "N": 22, "O": 33, "Si": 23}, "structure": {"method": "A learned potential's quench, last relaxed in r²SCAN+rVV10 by our DFT code.", "cubic_cell_side_angstrom": 10.421, "positions_angstrom": {"Mg": [[2.11, 7.96, 7.27], [0.84, 6.05, 4.56], [7.7, 8.07, 1.72], [6.8, 2.05, 1.3], [7.53, 5.3, 9.32], [7.02, 9.99, 6.66], [4.43, 7.34, 2.09], [3.56, 4.38, 2.64], [9.25, 0.01, 0.84], [10.08, 7.56, 10.15], [2.71, 5.95, 10.02], [6.38, 4.96, 6.28], [3.61, 3.04, 5.59], [9.69, 6.34, 7.6], [2.54, 1.62, 3.36], [2.45, 2.69, 8.68], [9.59, 0.71, 7.93], [2.42, 8.93, 3.98], [7.99, 10.35, 3.88], [6.03, 2.56, 4.04]], "N": [[3.86, 7.05, 8.18], [4.5, 9.82, 8.44], [8.36, 8.85, 5.37], [6.09, 3.63, 0.18], [1.01, 2.27, 2.19], [4.29, 5.04, 6.07], [1.54, 0.94, 7.97], [3.86, 7.45, 4.16], [2.67, 9.74, 6.03], [3.64, 7.98, 0.3], [5.9, 8.74, 2.83], [1.46, 8.91, 1.98], [2.7, 0.26, 0.02], [7.5, 3.67, 5.22], [8.26, 6.03, 6.26], [5.9, 4.78, 8.21], [3.52, 4.4, 8.94], [1.7, 2.11, 5.49], [9.85, 4.16, 1.83], [10.27, 4.42, 5.19], [0.44, 8.08, 4.29], [9.79, 7.05, 1.71]], "O": [[8.33, 8.93, 0.09], [4.45, 2.04, 9.25], [0.06, 10.35, 5.95], [2.24, 4.74, 1.23], [2.07, 6.52, 6.04], [6.36, 0.92, 2.93], [0.91, 3.34, 10.02], [0.8, 5.95, 9.2], [3.73, 10.4, 3.01], [5.01, 5.52, 1.92], [5.3, 0.32, 0.72], [9.21, 1.94, 3.93], [6.81, 3.61, 2.61], [8.54, 7.09, 9.0], [1.06, 3.78, 7.56], [4.1, 2.83, 3.69], [5.3, 9.47, 5.63], [9.15, 9.44, 2.57], [7.41, 1.06, 5.5], [1.27, 8.84, 9.62], [7.57, 5.74, 1.17], [6.3, 7.11, 5.04], [0.08, 8.03, 7.03], [8.7, 1.71, 1.47], [9.54, 2.28, 6.59], [6.89, 8.07, 7.41], [6.14, 8.06, 9.75], [8.52, 5.73, 3.62], [2.52, 5.2, 3.99], [4.46, 1.43, 6.46], [10.27, 0.58, 9.8], [8.0, 10.03, 8.32], [9.18, 4.47, 8.69]], "Si": [[5.06, 3.69, 9.29], [4.28, 0.51, 9.79], [6.3, 4.64, 1.51], [2.35, 9.03, 0.6], [8.67, 4.93, 5.05], [4.59, 8.17, 9.2], [3.31, 6.08, 5.11], [1.33, 0.13, 9.4], [9.74, 2.49, 2.45], [7.56, 7.51, 6.01], [7.61, 8.51, 9.0], [1.02, 3.69, 1.25], [0.5, 3.19, 6.09], [1.57, 0.59, 6.32], [4.31, 5.45, 7.78], [10.04, 8.76, 5.63], [5.31, 8.25, 4.44], [0.01, 8.34, 2.66], [0.31, 4.39, 8.93], [9.04, 5.61, 2.08], [5.22, 10.29, 2.39], [4.18, 10.28, 6.65], [8.42, 2.29, 5.36]]}}, "density": {"method": "The volume that VASP's r²SCAN+rVV10 gave after the learned potential's quench.", "known_error": "It was 4% from the measured density (root mean square) in 45 oxide glasses and dense films.", "g_per_cm3": 2.89}, "thermal_conductivity": {"method": "Calculated by the harmonic theory of Allen and Feldman, in r²SCAN+rVV10 without spin, by our plane-wave PAW DFT code. That relaxed the cell's atoms again at its volume, to 0.003 eV/Å, and found its force constants by perturbation theory, at 500 eV and Γ. They were interpolated to 4×4×4 wavevectors, with the long-ranged forces of the Born charges. A mode's diffusivity sums its couplings to the others by the heat flux, and we gave that sum's delta function a Gaussian's standard deviation of 1.5 meV, which is four spacings of the lower half of the modes. The modes have Bose–Einstein statistics, and the structure is frozen at every temperature. Anharmonicity, the long free paths of sound waves, any electrons' heat and a film's interfaces are left out.", "known_error": "It usually reads low, and it failed its check on films. For about 55 bulk oxide glasses at room temperature, it gave a median 0.8 of the measured value, and 0.65 to 1.1 for eight in ten. About a quarter of those were measured as diffusivities, which we multiplied by our own heat capacities. For 19 oxide and nitride films the median was 0.8 too, but that range was 0.5 to 1.6, and it predicted the changes between one laboratory's films no better than assuming none. In–Zn and In–Ga–Zn oxides read 0.45 to 0.75, and no oxide of Hf or Zr could be checked. Other temperatures are nearly unchecked, and the cold values can be much lower still, as Si₃N₄'s was at 100 K.", "at_300_k_w_per_m_k": 1.2, "along_x_y_and_z_at_300_k_w_per_m_k": [1.18, 1.19, 1.22], "by_temperature_w_per_m_k": {"100 K": 0.509, "150 K": 0.772, "200 K": 0.962, "250 K": 1.1, "300 K": 1.2, "400 K": 1.33, "500 K": 1.4, "600 K": 1.45}}, "dielectric_response": {"method": "Perturbation theory in r²SCAN+rVV10 by our DFT code, on a shifted 2×2×2 mesh, with the ions' part from the harmonic modes at Γ. One soft mode can dominate that part in a cell.", "known_error": "These weren't themselves checked against measurements. In 356 oxide cells both constants were a median 2% above those of a method in VASP, whose static constant erred by about 25% against measured oxides. That one was 1.6 to 1.8 times too high for five of nine films with much La or Zr, and only 0.4 to 0.6 of the four highest measured constants, those of Nb₂O₅, SrTa₂O₆, LaLuO₃ and a bismuth borate.", "electronic_dielectric_constant": 3.15, "static_dielectric_constant": 8.39, "mean_born_charges_e": {"Mg": 2.04, "N": -2.2, "O": -1.89, "Si": 3.04}}, "run_times": ["r²SCAN+rVV10 relaxation, perturbation theory with a field and Allen–Feldman sums in our DFT code (98 atoms): 391 s on 16 vCPUs (AMD EPYC)."]}